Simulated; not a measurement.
{"material": "amorphous Si₅₈B₄₂ oxide", "nominal_atomic_percent": {"B": 15.05, "O": 64.16, "Si": 20.79}, "how_its_cells_were_made": "The learned potential PET-MAD-S 1.6 cooled 6 melts of about 101 atoms (starting temperature 4400 to 4500 K) at 120 K/ps, with its pressure corrected to DFT's, to 45% of their starting temperature, and then to 300 K in a few ps. VASP, in r²SCAN+rVV10 without spin, then relaxed each glass's atoms and volume at 0 K. Springs kept the hot anions from pairing. So fast a quench leaves more disorder than a real glass has, and the composition may really crystallise or unmix.", "cell": "Number 5 of 6. One cell's values scatter about the glass's.", "atoms_in_the_cell": {"B": 16, "O": 66, "Si": 21}, "structure": {"method": "A learned potential's quench, last relaxed in r²SCAN+rVV10 by our DFT code.", "cubic_cell_side_angstrom": 11.501, "positions_angstrom": {"B": [[7.59, 6.83, 2.8], [3.49, 7.63, 1.28], [3.24, 8.68, 9.2], [6.18, 7.99, 6.97], [8.84, 10.98, 11.25], [7.68, 6.28, 6.47], [4.19, 0.55, 9.93], [1.74, 10.51, 2.29], [1.33, 0.39, 6.35], [4.16, 11.17, 4.57], [0.52, 5.46, 5.97], [10.51, 0.38, 9.94], [10.15, 0.91, 3.38], [5.13, 3.97, 2.1], [2.41, 7.09, 6.52], [6.79, 4.64, 3.6]], "O": [[1.3, 2.19, 9.37], [10.67, 6.16, 8.92], [0.21, 11.34, 9.61], [11.27, 4.15, 10.39], [1.14, 6.61, 6.38], [0.05, 9.04, 11.13], [6.15, 6.46, 10.68], [4.58, 1.74, 9.39], [9.05, 1.43, 4.0], [0.68, 6.53, 11.04], [10.84, 1.64, 2.47], [1.67, 1.57, 5.72], [9.68, 10.63, 0.77], [4.03, 8.29, 2.34], [1.96, 8.41, 9.57], [10.61, 6.32, 3.29], [3.68, 10.82, 5.81], [6.93, 7.34, 6.05], [7.32, 3.41, 3.82], [0.78, 4.96, 4.73], [4.25, 8.07, 9.88], [6.46, 2.96, 7.97], [8.51, 7.82, 3.05], [6.57, 9.04, 10.56], [1.78, 0.23, 7.62], [2.19, 3.97, 6.88], [3.32, 6.36, 7.26], [6.34, 7.64, 8.3], [4.14, 6.53, 0.83], [10.4, 1.7, 10.31], [9.37, 11.13, 9.99], [9.88, 3.94, 4.2], [3.99, 0.91, 4.04], [4.82, 10.23, 3.83], [1.76, 5.27, 9.08], [0.74, 10.76, 1.41], [1.45, 10.06, 3.56], [3.46, 9.55, 8.17], [3.04, 10.71, 1.9], [10.5, 11.13, 3.68], [8.89, 4.24, 8.19], [7.54, 11.23, 0.01], [4.1, 2.22, 6.86], [2.33, 8.11, 0.73], [0.29, 4.06, 2.36], [11.01, 4.88, 6.7], [5.35, 8.94, 6.51], [2.76, 8.3, 6.01], [5.12, 11.22, 10.43], [7.09, 5.04, 6.49], [2.88, 0.16, 9.99], [5.62, 4.45, 0.9], [1.94, 1.94, 2.75], [4.34, 2.87, 2.18], [6.76, 6.84, 1.7], [5.54, 10.15, 1.27], [10.77, 8.74, 4.53], [5.48, 4.7, 3.22], [7.58, 5.76, 3.66], [0.87, 2.36, 0.45], [3.25, 3.29, 4.59], [10.78, 8.58, 2.0], [0.54, 10.91, 5.8], [8.95, 6.5, 6.9], [4.2, 4.23, 8.57], [8.37, 2.76, 6.11]], "Si": [[5.84, 7.8, 9.82], [0.06, 10.18, 4.43], [11.11, 4.82, 3.62], [1.57, 0.6, 9.15], [3.81, 9.4, 6.61], [11.03, 9.77, 0.96], [4.37, 9.87, 2.33], [1.28, 8.02, 11.0], [9.88, 5.44, 7.71], [0.61, 2.51, 2.03], [4.86, 2.78, 8.2], [7.68, 3.71, 7.23], [10.13, 7.86, 3.28], [5.71, 6.08, 0.7], [0.21, 2.63, 10.51], [2.79, 2.72, 6.03], [8.69, 2.91, 4.53], [6.18, 10.42, 11.32], [2.88, 4.95, 7.98], [3.4, 2.25, 3.36], [0.36, 5.54, 9.83]]}}, "density": {"method": "The volume that VASP's r²SCAN+rVV10 gave after the learned potential's quench.", "known_error": "It was 4% from the measured density (root mean square) in 45 oxide glasses and dense films.", "g_per_cm3": 1.99}, "thermal_conductivity": {"method": "Calculated by the harmonic theory of Allen and Feldman, in r²SCAN+rVV10 without spin, by our plane-wave PAW DFT code. That relaxed the cell's atoms again at its volume, to 0.003 eV/Å, and found its force constants by perturbation theory, at 500 eV and Γ. They were interpolated to 4×4×4 wavevectors, with the long-ranged forces of the Born charges. A mode's diffusivity sums its couplings to the others by the heat flux, and we gave that sum's delta function a Gaussian's standard deviation of 1.7 meV, which is four spacings of the lower half of the modes. The modes have Bose–Einstein statistics, and the structure is frozen at every temperature. Anharmonicity, the long free paths of sound waves, any electrons' heat and a film's interfaces are left out.", "known_error": "It usually reads low, and it failed its check on films. For about 55 bulk oxide glasses at room temperature, it gave a median 0.8 of the measured value, and 0.65 to 1.1 for eight in ten. About a quarter of those were measured as diffusivities, which we multiplied by our own heat capacities. For 19 oxide and nitride films the median was 0.8 too, but that range was 0.5 to 1.6, and it predicted the changes between one laboratory's films no better than assuming none. In–Zn and In–Ga–Zn oxides read 0.45 to 0.75, and no oxide of Hf or Zr could be checked. Other temperatures are nearly unchecked, and the cold values can be much lower still, as Si₃N₄'s was at 100 K.", "cautions": ["Some of these results are doubtful; see the notes after them."], "at_300_k_w_per_m_k": 0.671, "along_x_y_and_z_at_300_k_w_per_m_k": [0.758, 0.649, 0.608], "by_temperature_w_per_m_k": {"100 K": 0.338, "150 K": 0.461, "200 K": 0.551, "250 K": 0.618, "300 K": 0.671, "400 K": 0.749, "500 K": 0.802, "600 K": 0.839}, "notes_on_the_results": {"cautions": ["In this cell, some interpolated modes away from Γ are imaginary, and are left out."]}}, "dielectric_response": {"method": "Perturbation theory in r²SCAN+rVV10 by our DFT code, on a shifted 2×2×2 mesh, with the ions' part from the harmonic modes at Γ. One soft mode can dominate that part in a cell.", "known_error": "These weren't themselves checked against measurements. In 356 oxide cells both constants were a median 2% above those of a method in VASP, whose static constant erred by about 25% against measured oxides. That one was 1.6 to 1.8 times too high for five of nine films with much La or Zr, and only 0.4 to 0.6 of the four highest measured constants, those of Nb₂O₅, SrTa₂O₆, LaLuO₃ and a bismuth borate.", "electronic_dielectric_constant": 2.07, "static_dielectric_constant": 3.43, "mean_born_charges_e": {"B": 2.2, "O": -1.56, "Si": 3.21}}, "run_times": ["r²SCAN+rVV10 relaxation, perturbation theory with a field and Allen–Feldman sums in our DFT code (103 atoms): 436 s on 16 vCPUs (AMD EPYC)."]}